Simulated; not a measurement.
{"formula": "Ca2Ge2Sb", "space_group": "P4/mbm", "property": "relaxed structure and formation energy", "method": {"name": "r²SCAN+rVV10", "program": "dft"}, "notes": ["A learned potential took the relaxation's first steps, and DFT finished it. No distortion of lower symmetry was looked for, except any that an order of spins or orbitals brings, so the crystal may be unstable against one.", "The values with spin–orbit coupling rest on a further run, with no atom moved. All the others leave it out.", "The hull is built from a list of measured and predicted phases of these elements, in the same method. Most of those were relaxed by a learned potential and then loosely by DFT, which in a few left the potential's cell as it was.", "The states at the Fermi level are averaged over about 0.1 eV.", "The formation energy is relative to fcc Ca, diamond Ge and rhombohedral Sb.", "Our list of phases has no other structure of this formula, so none was compared."], "values": {"formation_energy_eV_per_atom": -0.684, "energy_above_hull_meV_per_atom": 109, "cohesive_energy_eV_per_atom": 3.75, "band_gap_eV": 0.0, "states_at_fermi_level_per_eV_per_atom": 0.22, "unenhanced_sommerfeld_coefficient_mJ_per_K2_per_mol_of_atoms": 0.52, "density_g_per_cm3": 4.69, "volume_Å3_per_atom": 24.57, "magnetic_order": "none", "formation_energy_with_spin_orbit_eV_per_atom": -0.684, "band_gap_with_spin_orbit_eV": 0.0, "states_at_fermi_level_with_spin_orbit_per_eV_per_atom": 0.22, "dimensions_of_bonding": 3, "is_polar": false, "nearest_neighbours_Å": {"Ge–Ge": 2.48, "Ge–Sb": 3.01, "Ca–Ge": 3.08}, "neighbours": {"Ca": "6 Ge (2 at 3.08 and 4 at 3.14 Å) and 4 Sb at 3.52 Å", "Ge": "1 Ge at 2.48 Å, 2 Sb at 3.01 Å and 6 Ca (2 at 3.08 and 4 at 3.14 Å)", "Sb": "4 Ge at 3.01 Å and 8 Ca at 3.52 Å"}, "shortest_distances_of_other_pairs_Å": {"Ca–Ca": 3.79}, "lowest_mixture_of_other_formulas": [{"formula": "Ca4Sb3", "space_group": "Pbam", "share_of_atoms": 0.467, "formation_energy_eV_per_atom": -1.21, "structure_is_by_analogy": true}, {"formula": "CaGe2", "space_group": "R-3m", "share_of_atoms": 0.4, "formation_energy_eV_per_atom": -0.571, "structure_is_from": "the Materials Project"}, {"formula": "Ge", "share_of_atoms": 0.133}], "energy_above_that_mixture_meV_per_atom": 109}, "structure": {"cell": {"a": 7.509, "c": 4.358}, "sites": [["Ca", "4g", 0.1786, 0.6786, 0], ["Ge", "4h", 0.3832, 0.8832, 0.5], ["Sb", "2b", 0, 0, 0.5]], "relaxed_in": "r²SCAN+rVV10", "before_relaxation": {"source": "a calculated one from the Alexandria database", "space_group": "P4/mbm", "cell": {"a": 7.578, "c": 4.407}, "sites": [["Ca", "4g", 0.1778, 0.6778, 0], ["Ge", "4h", 0.3813, 0.8813, 0.5], ["Sb", "2b", 0, 0, 0.5]]}}, "notes_on_the_results": {"notes": ["No moments survive from a start with parallel spins.", "Its electrons could fill whole bands, but these overlap the next by at least 1.85 eV."], "on_the_method": {"known_error": "On compounds with a large volume per atom in our tests, it missed measured formation enthalpies by 0.06 eV per atom and volumes by 1.7% on average. Its competing phases and elements may have used any of our builds. Put on one zero, their energies agreed within 0.13 meV per atom in nine of ten, but about one magnetic run in fifty ended in another state."}}, "run_times": {"relaxation_and_ground_state": ["The learned potential PET-MAD, first guess at the structure, which DFT may not use (10 atoms): 10 s on 4 vCPUs (Intel Xeon).", "r²SCAN+rVV10 single point, 4 runs (10 atoms): from 10 s (45 k-points, spin-polarised) to 20 s (350 k-points) on 4 vCPUs (AMD EPYC), summing to 57 s.", "r²SCAN+rVV10 relaxation (10 atoms, 160 k-points, 4 steps): 9 s on 16 vCPUs (AMD EPYC).", "r²SCAN+rVV10 single point with band energies (10 atoms, 180 k-points, bands at 118 k-points): 12 s on 16 vCPUs (AMD EPYC).", "r²SCAN+rVV10 single point with density of states (10 atoms, 108 k-points, 864-point k-mesh for the density of states): 11 s on 16 vCPUs (AMD EPYC).", "r²SCAN+rVV10+SOC single point with density of states (10 atoms, 108 k-points, 864-point k-mesh for the density of states): 30 s on 16 vCPUs (AMD EPYC).", "Together these used 21 vCPU-minutes."]}}